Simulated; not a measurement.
{"material": "ZrO2 with Cd on 6.25% of the cation sites and compensating vacancies on 3.12% of the O sites, stress-free", "wanted": "its permittivity, stiffness and piezoelectric constants", "series": ["ZrO2 with 2 X on cation sites and 2 anion vacancies, in a cell of 32 formula units, stress-free: the element X changes", "Fluorite oxides with 2 Cd on cation sites and 2 anion vacancies, in a cell of 32 formula units, stress-free: the host changes", "ZrO2 with n Cd on cation sites and n anion vacancies, in a cell of 32 formula units, stress-free: the number n changes"], "method": "Plane-wave PAW DFT in our DFT code, at 0 K, in a neutral periodic cell of 32 formula units, Zr30Cd2O62, with a smooth cutoff centred at 570 eV (510 in HSE06). Structures were searched with the learned potential PET-MAD, and relaxed on the forces of r²SCAN+rVV10. The cations are in one fixed quasi-random arrangement. Vacancies and guest anions are on the lowest sites that a search of each stress-free phase found. The search for the tetragonal phase leans against forms in which Hf and Zr lose their eighth bond, so such a form can lie lower. The cell's edges are relaxed and its angles held, but for the monoclinic one. Values in r²SCAN, PBEsol, LDA and HSE06 are each relaxed again in that functional, on its own lattice. Gaps are between the last filled and the first empty level on four k-points that include Γ, after a search for lower electronic states. Optical permittivities and Born charges are by perturbation theory, on k-points that our DFT code refines. The ions' harmonic response, the stiffness and the Berry phases are by finite differences on the k-point (¼, ¼, ¼), and in HSE06 on those four points.", "definitions": "Permittivities are relative and at fixed strain, stiffnesses are at fixed field, and piezoelectric constants are the proper ones. All are those of one domain, with no part from moving walls, hopping defects or a change of phase. Axes 1, 2 and 3 are x, y and z, which lie along or near each cell's a, b and c. In the polar phase a is the long axis, and c points along the polarisation as counted from the fluorite structure. The tetragonal phase has a cell like the fluorite's, and its fourfold axis is that of its largest shift, which is usually a. d33f is along c, with the plane across it clamped. A mean is a third of the trace. The effective polar frequency is that at which one vibration with all the Born charges' strength would give the ions' part of the permittivity. The shifts are means along axis 3, for a field or a strain along it, and linearity is tested only there. Coordinations are Hoppe's effective ones.", "known_errors": ["Mean errors of r²SCAN+rVV10 against measurements at room temperature, with marks that were set beforehand: monoclinic and polar fluorites' static permittivity, 17% on 4 values (mark 25%); bulk yttria-stabilised zirconia's static permittivity, 21% on 4 values (mark 20%) and 44% on 1 change with doping, which misses; doped tetragonal and cubic films' static permittivity, 41% on 6 values (mark 25%), which misses; yttria-stabilised zirconia's optical permittivity, 9% on 1 value (mark 10%).", "For HfO2 and its alloys alone, the sizes were off by these amounts: static permittivity −31 to +145% (8 values).", "For ZrO2 and its alloys alone, the sizes were off by these amounts: static permittivity −11 to +27% (6 values); optical permittivity +9% (1 value).", "Laboratories differ by up to about half on these permittivities. Stiffnesses, piezoelectric constants, strained films and uncompensated vacancies weren't checked against measurements.", "Against denser k-meshes, in one or two doped cells, the semilocal permittivities, stiffnesses and e33 moved by 0.2% at most, and the shears' e by under 2%, but the one k-point splits tetragonal HfO2's two equal principal values by up to 6%.", "In 16 polar cells VASP, along our DFT code's patterns of shifts, differed on average by 2.9% in the ions' part of ε33, 3.7% in e33 and 0.6% in C33.", "In 3 doped hafnias, the standard deviation between two or three quasi-random arrangements was 0 to 2% in the monoclinic phase's mean static permittivity, 1 to 5% in the polar one's, 18 to 39% in the tetragonal one's and 7 to 43% in e33.", "In 5 doped zirconias, the standard deviation between two or three quasi-random arrangements was 0 to 1% in the monoclinic phase's mean static permittivity, 1 to 10% in the polar one's, 2 to 7% in the tetragonal one's and 3 to 32% in e33."], "doubts": ["Some of these results are doubtful; see the notes after them."], "phases": {"polar orthorhombic (Pca2₁)": {"mean_static_permittivity": {"r²SCAN+rVV10": 24.5, "r²SCAN": 25.3, "PBEsol": 25.8, "LDA": 24.4, "HSE06": 24.4}, "static_permittivity_11_22_33": {"r²SCAN+rVV10": [21.3, 25.3, 27.0], "r²SCAN": [21.9, 26.3, 27.6], "PBEsol": [22.6, 27.2, 27.7], "LDA": [21.3, 25.3, 26.5], "HSE06": [21.1, 25.3, 26.6]}, "mean_optical_permittivity": {"r²SCAN+rVV10": 4.99, "r²SCAN": 4.97, "PBEsol": 5.45, "LDA": 5.44, "HSE06": 4.61}, "e33_C_per_m2": {"r²SCAN+rVV10": -1.26, "r²SCAN": -1.05, "PBEsol": -1.17, "LDA": -1.41, "HSE06": -0.96}, "e31_C_per_m2": {"r²SCAN+rVV10": -1.1, "r²SCAN": -1.35, "PBEsol": -1.05, "LDA": -0.66, "HSE06": -1.43}, "e32_C_per_m2": {"r²SCAN+rVV10": -1.72, "r²SCAN": -1.67, "PBEsol": -1.6, "LDA": -1.58, "HSE06": -1.59}, "e15_C_per_m2": {"r²SCAN+rVV10": -0.12, "r²SCAN": -0.18, "PBEsol": -0.13, "LDA": -0.03, "HSE06": -0.21}, "e24_C_per_m2": {"r²SCAN+rVV10": 0.61, "r²SCAN": 0.6, "PBEsol": 0.64, "LDA": 0.66, "HSE06": 0.53}, "d33_pm_per_V": {"r²SCAN+rVV10": -1.9, "r²SCAN": -1.0, "PBEsol": -1.7, "LDA": -2.9, "HSE06": -0.7}, "d31_pm_per_V": {"r²SCAN+rVV10": -1.0, "r²SCAN": -2.4, "PBEsol": -1.0, "LDA": 0.9, "HSE06": -3.0}, "d32_pm_per_V": {"r²SCAN+rVV10": -3.8, "r²SCAN": -3.5, "PBEsol": -3.7, "LDA": -3.8, "HSE06": -3.1}, "d15_pm_per_V": {"r²SCAN+rVV10": -1.6, "r²SCAN": -2.6, "PBEsol": -1.8, "LDA": -0.3, "HSE06": -3.0}, "d24_pm_per_V": {"r²SCAN+rVV10": 8.0, "r²SCAN": 8.1, "PBEsol": 9.0, "LDA": 8.9, "HSE06": 6.8}, "d33f_pm_per_V": {"r²SCAN+rVV10": -3.52, "r²SCAN": -2.91, "PBEsol": -3.37, "LDA": -3.94, "HSE06": -2.57}, "C11_C22_C33_GPa": {"r²SCAN+rVV10": [345, 351, 357], "r²SCAN": [327, 351, 359], "PBEsol": [332, 340, 344], "LDA": [361, 357, 358], "HSE06": [325, 366, 373]}, "C23_C13_C12_GPa": {"r²SCAN+rVV10": [124, 115, 141], "r²SCAN": [124, 107, 131], "PBEsol": [123, 114, 138], "LDA": [131, 130, 157], "HSE06": [128, 104, 129]}, "C44_C55_C66_GPa": {"r²SCAN+rVV10": [76, 75, 104], "r²SCAN": [75, 70, 100], "PBEsol": [71, 71, 99], "LDA": [74, 77, 106], "HSE06": [78, 69, 101]}, "Hill_bulk_and_shear_moduli_GPa": {"r²SCAN+rVV10": [202, 94], "r²SCAN": [196, 92], "PBEsol": [196, 89], "LDA": [212, 94], "HSE06": [198, 94]}, "gap_eV": {"r²SCAN+rVV10": 3.51, "r²SCAN": 3.59, "PBEsol": 3.12, "LDA": 3.08, "HSE06": 4.69}, "lattice_constants_A": {"r²SCAN+rVV10": [5.271, 5.058, 5.121], "r²SCAN": [5.286, 5.071, 5.136], "PBEsol": [5.257, 5.049, 5.11], "LDA": [5.212, 5.014, 5.07], "HSE06": [5.269, 5.057, 5.121]}, "what_explains_them_in_r²SCAN+rVV10": {"volume_per_cation_site_A3": 34.13, "density_g_per_cm3": 6.01, "by_element": {"Cd": {"coordination": 5.6, "bond_A": 2.28, "bader_charge_e": 1.32, "mean_born_charge_e": 2.48, "shift_against_O_pm_per_MV_per_cm": 0.95, "shift_against_O_pm_per_percent_of_strain": -1.72}, "Zr": {"coordination": 6.6, "bond_A": 2.14, "bader_charge_e": 2.68, "mean_born_charge_e": 5.33, "shift_against_O_pm_per_MV_per_cm": 0.95, "shift_against_O_pm_per_percent_of_strain": -0.98}, "O": {"coordination": 3.4, "bond_A": 2.143, "bader_charge_e": -1.34, "mean_born_charge_e": -2.66}}, "largest_shear_stress_that_the_held_shape_leaves_GPa": 0.2, "anions'_mean_polar_shift_A": 0.274, "vacancies'_and_guest_anions'_sites": [{"what": "anion vacancy", "bonded_sites": ["Cd", "Zr", "Zr"], "nearest_dopant_A": 2.0, "nearest_vacancy_A": 7.0}, {"what": "anion vacancy", "bonded_sites": ["Cd", "Zr", "Zr"], "nearest_dopant_A": 2.0, "nearest_vacancy_A": 7.0}], "effective_polar_frequency_per_cm": 301, "ions'_part_of_the_permittivity_33": {"linear": 22.0, "between fields of ±1 MV/cm": 22.1}, "with_the_ions_clamped": {"e33_C_per_m2": 0.58, "C33_GPa": 402}, "ions'_part_of_e33_C_per_m2": {"linear": -1.84, "between strains of ±0.5%": -1.84}}}, "tetragonal (P4₂/nmc)": {"mean_static_permittivity": {"r²SCAN+rVV10": 45.3, "r²SCAN": 50.2, "PBEsol": 47.1, "LDA": 38.8, "HSE06": 39.1}, "static_permittivity's_principal_values": {"r²SCAN+rVV10": [22.1, 49.7, 64.0], "r²SCAN": [22.6, 54.3, 73.6], "PBEsol": [23.5, 54.4, 63.4], "LDA": [23.7, 41.7, 51.0], "HSE06": [23.9, 35.7, 57.7]}, "mean_optical_permittivity": {"r²SCAN+rVV10": 5.04, "r²SCAN": 5.01, "PBEsol": 5.51, "LDA": 5.52, "HSE06": 4.64}, "Hill_bulk_and_shear_moduli_GPa": {"r²SCAN+rVV10": [183, 56]}, "gap_eV": {"r²SCAN+rVV10": 3.94, "r²SCAN": 3.96, "PBEsol": 3.44, "LDA": 3.45, "HSE06": 5.23}, "lattice_constants_A": {"r²SCAN+rVV10": [5.178, 5.096, 5.101], "r²SCAN": [5.202, 5.109, 5.113], "PBEsol": [5.16, 5.084, 5.089], "LDA": [5.098, 5.043, 5.049], "HSE06": [5.168, 5.111, 5.11]}, "share_of_Hf_and_Zr_with_eight_bonds_of_those_that_vacancies_allow": {"r²SCAN+rVV10": 0.93, "r²SCAN": 0.93, "PBEsol": 0.93, "LDA": 1.0, "HSE06": 0.4}, "what_explains_them_in_r²SCAN+rVV10": {"volume_per_cation_site_A3": 33.65, "density_g_per_cm3": 6.097, "by_element": {"Cd": {"coordination": 6.4, "bond_A": 2.321, "bader_charge_e": 1.36, "mean_born_charge_e": 2.58, "shift_against_O_pm_per_MV_per_cm": 1.83}, "Zr": {"coordination": 6.7, "bond_A": 2.152, "bader_charge_e": 2.69, "mean_born_charge_e": 5.41, "shift_against_O_pm_per_MV_per_cm": 1.8}, "O": {"coordination": 3.4, "bond_A": 2.157, "bader_charge_e": -1.35, "mean_born_charge_e": -2.7}}, "largest_shear_stress_that_the_held_shape_leaves_GPa": 0.4, "anions'_mean_tetragonal_shift_along_a_b_c_A": [0.23, 0.03, 0.01], "vacancies'_and_guest_anions'_sites": [{"what": "anion vacancy", "bonded_sites": ["Cd", "Zr", "Zr", "Zr"], "nearest_dopant_A": 2.1, "nearest_vacancy_A": 3.3}, {"what": "anion vacancy", "bonded_sites": ["Cd", "Zr", "Zr", "Zr"], "nearest_dopant_A": 2.1, "nearest_vacancy_A": 3.3}], "effective_polar_frequency_per_cm": 213, "ions'_part_of_the_permittivity_33": {"linear": 44.7, "between fields of ±1 MV/cm": 44.7}}}, "monoclinic (P2₁/c)": {"mean_static_permittivity": {"r²SCAN+rVV10": 19.3, "r²SCAN": 19.8, "PBEsol": 20.2, "LDA": 19.0, "HSE06": 19.1}, "static_permittivity's_principal_values": {"r²SCAN+rVV10": [16.5, 20.2, 21.1], "r²SCAN": [16.9, 20.7, 21.6], "PBEsol": [17.3, 21.1, 22.2], "LDA": [16.3, 19.9, 20.9], "HSE06": [16.6, 19.9, 20.8]}, "mean_optical_permittivity": {"r²SCAN+rVV10": 4.8, "r²SCAN": 4.77, "PBEsol": 5.22, "LDA": 5.21, "HSE06": 4.44}, "Hill_bulk_and_shear_moduli_GPa": {"r²SCAN+rVV10": [197, 85]}, "gap_eV": {"r²SCAN+rVV10": 3.61, "r²SCAN": 3.67, "PBEsol": 3.21, "LDA": 3.15, "HSE06": 4.79}, "lattice_constants_A": {"r²SCAN+rVV10": [5.332, 5.158, 5.2], "r²SCAN": [5.352, 5.173, 5.206], "PBEsol": [5.321, 5.149, 5.192], "LDA": [5.272, 5.109, 5.158], "HSE06": [5.337, 5.166, 5.187]}, "what_explains_them_in_r²SCAN+rVV10": {"angles_deg": [90.0, 90.0, 98.7], "volume_per_cation_site_A3": 35.34, "density_g_per_cm3": 5.805, "by_element": {"Cd": {"coordination": 5.8, "bond_A": 2.255, "bader_charge_e": 1.33, "mean_born_charge_e": 2.47, "shift_against_O_pm_per_MV_per_cm": 0.68}, "Zr": {"coordination": 6.5, "bond_A": 2.136, "bader_charge_e": 2.68, "mean_born_charge_e": 5.25, "shift_against_O_pm_per_MV_per_cm": 0.58}, "O": {"coordination": 3.4, "bond_A": 2.142, "bader_charge_e": -1.34, "mean_born_charge_e": -2.62}}, "largest_shear_stress_that_the_held_shape_leaves_GPa": 0.2, "vacancies'_and_guest_anions'_sites": [{"what": "anion vacancy", "bonded_sites": ["Cd", "Zr", "Zr"], "nearest_dopant_A": 2.0, "nearest_vacancy_A": 6.2}, {"what": "anion vacancy", "bonded_sites": ["Cd", "Zr", "Zr"], "nearest_dopant_A": 2.0, "nearest_vacancy_A": 6.2}], "effective_polar_frequency_per_cm": 343, "ions'_part_of_the_permittivity_33": {"linear": 15.3, "between fields of ±1 MV/cm": 15.3}}}}, "changes": {"from": "ZrO2, stress-free", "the polar phase's mean static permittivity": {"r²SCAN+rVV10": -0.5, "r²SCAN": -0.5, "PBEsol": -0.6, "LDA": -0.1, "HSE06": -0.4, "methods_agree_on_the_sign": "too close to tell"}, "the polar phase's e33, in C/m²": {"r²SCAN+rVV10": 0.4, "r²SCAN": 0.43, "PBEsol": 0.39, "LDA": 0.37, "HSE06": 0.45, "methods_agree_on_the_sign": "yes"}, "the polar phase's d33 with its plane clamped, in pm/V": {"r²SCAN+rVV10": 0.91, "r²SCAN": 0.99, "PBEsol": 0.92, "LDA": 0.82, "HSE06": 0.99, "methods_agree_on_the_sign": "yes"}, "the tetragonal phase's mean static permittivity": {"r²SCAN+rVV10": -3.4, "r²SCAN": -6.6, "PBEsol": -4.4, "LDA": -1.4, "HSE06": -13.2, "methods_agree_on_the_sign": "yes"}, "the monoclinic phase's mean static permittivity": {"r²SCAN+rVV10": -0.5, "r²SCAN": -0.3, "PBEsol": -0.4, "LDA": -0.5, "HSE06": -0.1, "methods_agree_on_the_sign": "too close to tell"}}, "r²SCAN+rVV10_structure_of_the_polar_phase": {"cell_A": [[10.541, 0.0, 0.0], [0.0, 10.117, 0.0], [0.0, 0.0, 10.242]], "fractional_positions": {"Cd": "0.9842 0.9954 0.9896; 0.7654 0.4908 0.7463", "Zr": "0.9824 0.9901 0.5057; 0.0131 0.7555 0.7528; 0.0166 0.7580 0.2500; 0.9838 0.4853 0.9963; 0.9814 0.4924 0.5032; 0.0143 0.2577 0.7475; 0.0086 0.2653 0.2656; 0.7651 0.9853 0.7468; 0.7704 0.9935 0.2534; 0.7418 0.7655 0.0168; 0.7342 0.7591 0.4971; 0.7665 0.4935 0.2507; 0.7374 0.2566 0.0017; 0.7335 0.2576 0.5023; 0.4851 0.9888 0.9965; 0.4828 0.9939 0.4978; 0.4984 0.7633 0.7384; 0.5141 0.7593 0.2500; 0.4928 0.4921 0.0022; 0.4863 0.4879 0.5019; 0.5198 0.2580 0.7502; 0.5176 0.2574 0.2504; 0.2571 0.9909 0.7533; 0.2631 0.9895 0.2509; 0.2326 0.7570 0.0009; 0.2305 0.7576 0.4993; 0.2667 0.4921 0.7476; 0.2664 0.4907 0.2466; 0.2526 0.2632 0.9905; 0.2354 0.2569 0.4981", "O": "0.8527 0.8394 0.8673; 0.8811 0.8476 0.6231; 0.8676 0.8571 0.3765; 0.8770 0.8465 0.1330; 0.9340 0.5875 0.8247; 0.8172 0.5904 0.5505; 0.9356 0.5879 0.3156; 0.8139 0.5854 0.0636; 0.8825 0.3308 0.8846; 0.8866 0.3465 0.6189; 0.8646 0.3560 0.3762; 0.8878 0.3586 0.1308; 0.9335 0.0794 0.7846; 0.8084 0.0810 0.5599; 0.9355 0.0913 0.3242; 0.8297 0.1007 0.0827; 0.6110 0.8634 0.8747; 0.6276 0.8916 0.6251; 0.6140 0.8938 0.3746; 0.6339 0.9014 0.1254; 0.5716 0.6553 0.5779; 0.6832 0.6632 0.3143; 0.5715 0.6598 0.0701; 0.6174 0.3880 0.8789; 0.6275 0.3874 0.6218; 0.6166 0.3947 0.3741; 0.6377 0.3913 0.1266; 0.6785 0.1453 0.8298; 0.5663 0.1555 0.5741; 0.6818 0.1595 0.3211; 0.5647 0.1560 0.0721; 0.3605 0.8576 0.8720; 0.3766 0.8603 0.6214; 0.3651 0.8544 0.3735; 0.3867 0.8563 0.1213; 0.4500 0.5917 0.8221; 0.3235 0.5958 0.5754; 0.4328 0.5896 0.3190; 0.3180 0.5858 0.0689; 0.3729 0.3601 0.8707; 0.3835 0.3542 0.6234; 0.3651 0.3571 0.3723; 0.3899 0.3564 0.1227; 0.4265 0.0928 0.8244; 0.3144 0.0919 0.5737; 0.4303 0.0925 0.3231; 0.3073 0.0895 0.0706; 0.1169 0.8844 0.8735; 0.1308 0.8930 0.6254; 0.1149 0.8926 0.3775; 0.1386 0.8863 0.1297; 0.1875 0.6570 0.8201; 0.0695 0.6561 0.5740; 0.1849 0.6560 0.3231; 0.0720 0.6469 0.0760; 0.1258 0.3961 0.8744; 0.1368 0.3923 0.6251; 0.1154 0.3968 0.3748; 0.1333 0.3575 0.1217; 0.1729 0.1531 0.8368; 0.0688 0.1604 0.5634; 0.1791 0.1584 0.3143"}}, "notes_on_the_results": {"doubts": ["In HSE06 the tetragonal cell has distorted with the cell's own period, and only 40% of the Hf and Zr that could have eight bonds keep them. That can halve its permittivity. The other methods are in a less distorted form."]}, "run_times": ["one phase's search with PET-MAD, and its r²SCAN+rVV10 relaxations in our DFT code, 6 runs (94 atoms): 486 to 3,652 s each on 8 vCPUs (AMD EPYC).", "r²SCAN+rVV10 relaxations and responses to fields and strains, for 3 phases, in our DFT code (94 atoms): 3,109 s on 16 vCPUs (AMD EPYC).", "the phases relaxed again in r²SCAN, in our DFT code, with steps from PET-MAD (94 atoms): 160 s on 8 vCPUs (AMD EPYC).", "r²SCAN relaxations and responses to fields and strains, for 3 phases, in our DFT code (94 atoms): 1,983 s on 16 vCPUs (AMD EPYC).", "the phases relaxed again in PBEsol, in our DFT code, with steps from PET-MAD (94 atoms): 161 s on 8 vCPUs (AMD EPYC).", "PBEsol relaxations and responses to fields and strains, for 3 phases, in our DFT code (94 atoms): 1,174 s on 16 vCPUs (AMD EPYC).", "the phases relaxed again in LDA, in our DFT code, with steps from PET-MAD (94 atoms): 228 s on 8 vCPUs (AMD EPYC).", "LDA relaxations and responses to fields and strains, for 3 phases, in our DFT code (94 atoms): 780 s on 16 vCPUs (AMD EPYC).", "HSE06 relaxations and responses to fields and strains, for 3 phases, in our DFT code (94 atoms): 345 s on one H200."]}